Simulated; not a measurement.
{"formula": "Ag6TcF12", "space_group": "R-3", "property": "magnetic ground state among collinear orders", "method": {"name": "r²SCAN", "program": "dft", "known_error": "On oxides and halides that come out as metals without a U in our tests, it told rightly whether a magnet has a net moment or is an antiferromagnet in 25 of 44, and gave moments to 32 of 38 that have no magnetic order. Its competing phases and elements may have used any of our builds. Put on one zero, their energies agreed within 0.13 meV per atom in nine of ten, but about one magnetic run in fifty ended in another state."}, "notes": ["The moments are spins alone, and a site's is that within a sphere whose radius is about 0.4 of its atom's shortest bond. That holds only a third to three quarters of a 4d or 5d ion's spin.", "A label such as F1 counts that element's sites, in the structure's order.", "The polarisation is averaged over about 0.1 eV.", "Without a U, r²SCAN can turn an insulating oxide or halide with moments into a metal.", "r²SCAN can give a metal moments that are too large, or that the real one lacks, and can choose the wrong order."], "caution": "Some of these results are doubtful; see the notes after them.", "values": {"magnetic_order": "ferromagnetic", "kind_of_order_is_decided_in_this_method": true, "net_moment_μB_per_formula_unit": 1.0, "magnetisation_T": 0.041, "site_moments_μB": {"Ag": -0.2, "Tc": 1.66, "F1": -0.08, "F2": 0.05}, "spin_polarisation_at_fermi_level_percent": 100, "whole_band_gap_of_the_insulating_spin_eV": 2.27, "list_of_orders": [{"order": "parallel spins", "energy_meV_per_magnetic_atom": 0}, {"order": "spins opposed in all of the Tc–Tc pairs at 6.66 Å", "energy_meV_per_magnetic_atom": 60}, {"order": "spins opposed in half of the Tc–Tc pairs at 6.66 Å", "energy_meV_per_magnetic_atom": 90}, {"order": "spins opposed in 1/3 of the Tc–Tc pairs at 6.66 Å", "energy_meV_per_magnetic_atom": 139}]}, "structure": {"cell": {"a": 10.083, "c": 9.726}, "sites": [["Ag", "18f", 0.0378, 0.248, 0.6474], ["Tc", "3a", 0, 0, 0], ["F", "18f", 0.0184, 0.2289, 0.396], ["F", "18f", 0.0575, 0.181, 0.8901]], "relaxed_in": "r²SCAN", "starting_structure": "a calculated one from the Alexandria database"}, "ground_state": {"method": "r²SCAN", "program": "dft", "energy_above_hull_meV_per_atom": 0}, "notes_on_the_results": {"notes": ["By their coarse meshes of k-points, the list's energies can be several meV off.", "This is the lowest state found from 15 collinear starts. The list's distances and energies, per Tc, are from rougher runs with fewer k-points, on the structure relaxed from parallel spins. With the two compared states relaxed and with the full k-points, the best other state lies 54 meV per Tc higher. The list leaves out further states, from +103 up.", "The ground state's Fermi level lies about 0.3 eV below a gap of about 1.7 eV, with 2 holes between them for every 19 atoms. It is a half-metal, with its gap in the minority spin."]}}